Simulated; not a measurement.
{"material": "amorphous Al₁O₀.₃₃N₀.₇₈ on GaN", "family": "amorphous insulators on GaN and silicon carbide", "design": {"channel": "GaN", "host": "Al", "guest": null, "share": 0.4, "nitrogen": 0.7}, "what": "one cell of amorphous Al₁O₀.₃₃N₀.₇₈", "formula": "Al64N50O21", "method": "Quenched from the melt with the learned potential PET-MAD, which also gave the vibrations, and relaxed with its cell in r²SCAN (our DFT code). The gap with vibrations is from one snapshot, so its difference from the gap at rest is noisy. A gap is at Γ. It passes over one filled level for every 20 anions, and up to as many empty ones that are spread over fewer than ten atoms. Our DFT code is version 0.2.0, and VASP is version 6.6.1, in our patched build r10. PET-MAD gives forces in two ways, as the gradient of its energy and by a quicker direct prediction, which needn't agree with it. This cell was quenched with the gradient, and the glasses in the method's own check against measurements with the direct forces. The optical permittivity is from r²SCAN in VASP.", "check_against_measurements": {"summary": "Barriers for holes were compared with 18 photoemission values from three groups, mostly of simple oxides on GaN. A change of insulator within one group's values was 0.63 eV off, against 1.03 eV for predicting no change, but among the metal oxides alone it was hardly better than predicting no change. Barriers for electrons failed the same check (1.6 eV off, no better than no change), and oxynitrides, the interface's own dipole and the other properties are unchecked.", "properties": {"barrier for holes": {"bar": "missed, with an error in a change of 0.63 eV, where 0.5 was allowed and predicting no change gives 1.03", "least_change_taken_as_resolved": "0.65 eV"}}, "failed": {"barrier for electrons": "an error in a change of 1.63 eV, against a bar of 0.50 and 1.60 for predicting no change"}}, "known_limit": "Against 12 measured cases on GaN and SiC, ten of this method's conduction edges were within about 0.8 eV, as often high as low. MgO's was about 3 eV too low, and that of an oxide of Al and Ti 1.5 eV too high. So a change in the barrier for electrons between insulators was no better than predicting none.", "caveats": ["By our own rule, a cell is partly crystallised if its cations' strongest Bragg peak is over half a perfect crystal's. Glassy ones have 0.15 to 0.4 of it, and some lie between.", "The hybrid's gaps of these glasses can miss those of real films by about 2 eV either way. Silica's is 9.9 eV against a measured 8.9 (Afanas'ev and Stesmans, 2000), and MgO's barriers on GaN are 2.3 eV for holes and 0.1 for electrons, against a measured 1.2 and 2.8 (Supardan and colleagues, 2019)."], "quench_ps": 13.8, "partly_crystallised": false, "density_g_cm3": 3.013, "optical_permittivity_zz": 3.88, "gap_ev": {"r2scan": 3.068, "hse06": 3.847, "dielectric_dependent_pbe0": 4.645, "dielectric_dependent_pbe0_with_vibrations": 4.092}, "cations": {"Al": {"anions_around": 4.078, "median_bond_angstrom": 1.877}}, "largest_force_left_ev_angstrom": 0.044, "structure_from_learned_potential": {"lattice_angstrom": [[11.512, 0.0, 0.0], [0.0, 11.512, 0.0], [0.0, 0.0, 11.512]], "sites_fractional": [["N", 0.7504, 0.9115, 0.1204], ["N", 0.3454, 0.0884, 0.7325], ["N", 0.1279, 0.1935, 0.6256], ["Al", 0.3564, 0.0894, 0.5593], ["O", 0.671, 0.4359, 0.2982], ["Al", 0.3451, 0.4986, 0.7512], ["Al", 0.2721, 0.9753, 0.82], ["O", 0.6046, 0.9015, 0.9127], ["N", 0.0741, 0.7118, 0.8888], ["O", 0.4817, 0.4713, 0.1178], ["O", 0.1284, 0.9845, 0.7604], ["Al", 0.7826, 0.0171, 0.2446], ["Al", 0.2171, 0.987, 0.3267], ["O", 0.7941, 0.7338, 0.9701], ["Al", 0.2928, 0.256, 0.21], ["Al", 0.4589, 0.3513, 0.5487], ["O", 0.2805, 0.3442, 0.7961], ["Al", 0.7244, 0.2864, 0.2731], ["Al", 0.8634, 0.4382, 0.75], ["Al", 0.9546, 0.4316, 0.5019], ["Al", 0.6024, 0.9022, 0.0659], ["O", 0.3808, 0.5028, 0.9067], ["Al", 0.6253, 0.1317, 0.4518], ["O", 0.2866, 0.8236, 0.7648], ["O", 0.3675, 0.8081, 0.4997], ["Al", 0.801, 0.2002, 0.0617], ["N", 0.7271, 0.6959, 0.2586], ["N", 0.4916, 0.2794, 0.9257], ["Al", 0.2028, 0.1497, 0.0272], ["N", 0.811, 0.7503, 0.5326], ["N", 0.8759, 0.2838, 0.3131], ["N", 0.0793, 0.4674, 0.9978], ["Al", 0.7786, 0.5476, 0.2682], ["N", 0.9134, 0.1196, 0.7497], ["Al", 0.812, 0.5943, 0.5183], ["N", 0.9046, 0.2963, 0.5604], ["O", 0.8897, 0.7843, 0.7416], ["Al", 0.0246, 0.3195, 0.9364], ["Al", 0.8426, 0.0272, 0.6328], ["Al", 0.3732, 0.0344, 0.1425], ["Al", 0.5643, 0.565, 0.6641], ["Al", 0.4568, 0.9112, 0.4112], ["Al", 0.4436, 0.1268, 0.8706], ["N", 0.7394, 0.3215, 0.7468], ["O", 0.5147, 0.7999, 0.1397], ["Al", 0.6814, 0.0159, 0.8424], ["Al", 0.3878, 0.7805, 0.6526], ["N", 0.4568, 0.4696, 0.4307], ["N", 0.2321, 0.6291, 0.443], ["N", 0.8664, 0.3057, 0.9657], ["N", 0.2344, 0.003, 0.4944], ["N", 0.666, 0.1255, 0.2986], ["O", 0.4865, 0.7033, 0.9341], ["Al", 0.9972, 0.5734, 0.1021], ["N", 0.2163, 0.7725, 0.1268], ["Al", 0.1824, 0.5053, 0.3539], ["N", 0.6546, 0.677, 0.7544], ["Al", 0.0946, 0.8015, 0.0258], ["N", 0.1154, 0.4329, 0.4887], ["Al", 0.1863, 0.2946, 0.5172], ["Al", 0.4198, 0.4933, 0.2657], ["Al", 0.5777, 0.3679, 0.0361], ["N", 0.8929, 0.1009, 0.1513], ["N", 0.2624, 0.2992, 0.0565], ["Al", 0.8647, 0.9913, 0.0354], ["N", 0.5038, 0.0347, 0.5114], ["O", 0.5269, 0.0312, 0.0949], ["Al", 0.1678, 0.4177, 0.1289], ["N", 0.1064, 0.7404, 0.6028], ["N", 0.0872, 0.5483, 0.2344], ["O", 0.5903, 0.8317, 0.3842], ["Al", 0.9829, 0.9482, 0.4027], ["Al", 0.8119, 0.4504, 0.9983], ["N", 0.6516, 0.4988, 0.9653], ["N", 0.2793, 0.4094, 0.264], ["Al", 0.8164, 0.2099, 0.843], ["Al", 0.0638, 0.5496, 0.8607], ["N", 0.8761, 0.54, 0.8701], ["Al", 0.9531, 0.4164, 0.2602], ["N", 0.7179, 0.9429, 0.6977], ["Al", 0.926, 0.7787, 0.8886], ["O", 0.0007, 0.3626, 0.7794], ["Al", 0.1008, 0.731, 0.2363], ["Al", 0.0202, 0.0473, 0.855], ["Al", 0.9597, 0.8019, 0.6029], ["Al", 0.7473, 0.7868, 0.6779], ["Al", 0.7456, 0.2669, 0.5939], ["N", 0.7678, 0.1195, 0.5263], ["O", 0.9016, 0.5224, 0.6234], ["N", 0.3348, 0.2538, 0.5526], ["N", 0.879, 0.5203, 0.3924], ["Al", 0.3922, 0.6211, 0.4603], ["N", 0.4954, 0.4161, 0.696], ["N", 0.1105, 0.8543, 0.3499], ["N", 0.1947, 0.1121, 0.2042], ["N", 0.9761, 0.9571, 0.5659], ["N", 0.4164, 0.6266, 0.6366], ["Al", 0.9922, 0.2413, 0.6818], ["Al", 0.8915, 0.1893, 0.4391], ["O", 0.6665, 0.5436, 0.5417], ["Al", 0.5676, 0.0001, 0.6582], ["Al", 0.6127, 0.442, 0.4375], ["Al", 0.1541, 0.5796, 0.5785], ["Al", 0.3593, 0.7818, 0.1949], ["Al", 0.3476, 0.3541, 0.9366], ["N", 0.5768, 0.1199, 0.773], ["Al", 0.57, 0.7291, 0.2649], ["N", 0.1878, 0.5615, 0.7373], ["Al", 0.8166, 0.7651, 0.1317], ["N", 0.982, 0.9198, 0.954], ["N", 0.6111, 0.2927, 0.5008], ["N", 0.0823, 0.1713, 0.932], ["O", 0.4987, 0.8664, 0.7093], ["O", 0.4232, 0.1776, 0.211], ["N", 0.9768, 0.7338, 0.1255], ["N", 0.7711, 0.0908, 0.9444], ["N", 0.8426, 0.9205, 0.3475], ["N", 0.4284, 0.6574, 0.2925], ["Al", 0.5695, 0.1523, 0.1765], ["Al", 0.5774, 0.3, 0.7829], ["Al", 0.5542, 0.7825, 0.8306], ["N", 0.6663, 0.2694, 0.1214], ["Al", 0.7341, 0.6167, 0.883], ["Al", 0.1173, 0.0288, 0.6056], ["N", 0.8628, 0.4937, 0.144], ["Al", 0.1991, 0.7919, 0.4731], ["Al", 0.7505, 0.8066, 0.391], ["O", 0.0606, 0.3185, 0.1951], ["N", 0.3237, 0.0458, 0.9699], ["O", 0.0106, 0.1046, 0.3769], ["N", 0.3649, 0.9308, 0.2743], ["Al", 0.2635, 0.2229, 0.7101], ["Al", 0.1643, 0.726, 0.7572], ["Al", 0.4972, 0.5659, 0.9859], ["Al", 0.016, 0.171, 0.2301]]}, "structure_after_r2scan": {"lattice_angstrom": [[11.621, -0.069, 0.046], [-0.069, 11.437, -0.045], [0.046, -0.045, 11.46]], "sites_fractional": [["N", 0.7475, 0.9097, 0.1197], ["N", 0.3444, 0.09, 0.7288], ["N", 0.128, 0.195, 0.6225], ["Al", 0.3567, 0.0875, 0.558], ["O", 0.674, 0.4343, 0.2991], ["Al", 0.3457, 0.4996, 0.7518], ["Al", 0.2705, 0.9775, 0.8183], ["O", 0.6043, 0.9009, 0.913], ["N", 0.0737, 0.7117, 0.8888], ["O", 0.4817, 0.4702, 0.1194], ["O", 0.1278, 0.9853, 0.7592], ["Al", 0.7793, 0.0147, 0.2438], ["Al", 0.221, 0.9848, 0.3232], ["O", 0.7951, 0.7344, 0.9705], ["Al", 0.2977, 0.2557, 0.2086], ["Al", 0.4596, 0.3505, 0.5487], ["O", 0.2821, 0.3447, 0.7947], ["Al", 0.7244, 0.2853, 0.273], ["Al", 0.8639, 0.4381, 0.7523], ["Al", 0.9553, 0.4336, 0.5052], ["Al", 0.6003, 0.9007, 0.0665], ["O", 0.3813, 0.503, 0.9078], ["Al", 0.6251, 0.1316, 0.4519], ["O", 0.2854, 0.825, 0.7632], ["O", 0.3699, 0.8076, 0.5015], ["Al", 0.7961, 0.1993, 0.0584], ["N", 0.7271, 0.6946, 0.2591], ["N", 0.4906, 0.2793, 0.9258], ["Al", 0.2035, 0.1477, 0.0287], ["N", 0.8134, 0.7511, 0.5317], ["N", 0.875, 0.2847, 0.3141], ["N", 0.0799, 0.466, 0.999], ["Al", 0.7798, 0.5469, 0.2692], ["N", 0.9152, 0.1197, 0.7495], ["Al", 0.8121, 0.594, 0.5192], ["N", 0.9039, 0.2972, 0.5624], ["O", 0.8904, 0.7869, 0.7412], ["Al", 0.0239, 0.318, 0.9383], ["Al", 0.8424, 0.0272, 0.6326], ["Al", 0.3703, 0.037, 0.1451], ["Al", 0.5646, 0.5645, 0.6636], ["Al", 0.4591, 0.9083, 0.4107], ["Al", 0.441, 0.1265, 0.8681], ["N", 0.739, 0.3214, 0.7491], ["O", 0.5153, 0.7952, 0.1392], ["Al", 0.6772, 0.0161, 0.8408], ["Al", 0.3881, 0.7797, 0.6541], ["N", 0.458, 0.4697, 0.4307], ["N", 0.2336, 0.6316, 0.4443], ["N", 0.8662, 0.3053, 0.9656], ["N", 0.2339, 0.9988, 0.494], ["N", 0.667, 0.1245, 0.2985], ["O", 0.4879, 0.7014, 0.9325], ["Al", 0.9982, 0.5728, 0.1016], ["N", 0.2163, 0.7731, 0.1262], ["Al", 0.183, 0.5075, 0.3543], ["N", 0.6567, 0.6755, 0.7543], ["Al", 0.094, 0.8025, 0.0263], ["N", 0.1143, 0.4337, 0.489], ["Al", 0.1875, 0.2954, 0.5129], ["Al", 0.4186, 0.4918, 0.267], ["Al", 0.5763, 0.3667, 0.0378], ["N", 0.8848, 0.1017, 0.1487], ["N", 0.262, 0.3002, 0.0572], ["Al", 0.8605, 0.9901, 0.0321], ["N", 0.5039, 0.0343, 0.5106], ["O", 0.5238, 0.029, 0.0973], ["Al", 0.1673, 0.4163, 0.1307], ["N", 0.1058, 0.7416, 0.603], ["N", 0.0871, 0.5483, 0.2354], ["O", 0.5919, 0.8296, 0.3853], ["Al", 0.9833, 0.9495, 0.3992], ["Al", 0.8113, 0.4503, 0.0], ["N", 0.652, 0.4987, 0.9679], ["N", 0.2777, 0.4085, 0.2664], ["Al", 0.8172, 0.2094, 0.8415], ["Al", 0.0679, 0.5479, 0.8612], ["N", 0.8753, 0.5408, 0.8728], ["Al", 0.9558, 0.4236, 0.2648], ["N", 0.7167, 0.9427, 0.6964], ["Al", 0.9268, 0.7766, 0.8884], ["O", 0.0002, 0.3635, 0.7804], ["Al", 0.1012, 0.7319, 0.2358], ["Al", 0.0204, 0.0473, 0.8551], ["Al", 0.9611, 0.8031, 0.6018], ["Al", 0.7496, 0.7867, 0.6782], ["Al", 0.7443, 0.2681, 0.5953], ["N", 0.7658, 0.1198, 0.5278], ["O", 0.8986, 0.5233, 0.6251], ["N", 0.3338, 0.254, 0.5486], ["N", 0.8812, 0.5202, 0.3934], ["Al", 0.3921, 0.6225, 0.461], ["N", 0.4965, 0.4155, 0.6964], ["N", 0.1099, 0.8548, 0.3494], ["N", 0.2178, 0.1035, 0.1984], ["N", 0.9755, 0.9593, 0.5635], ["N", 0.4178, 0.6249, 0.6379], ["Al", 0.9937, 0.2421, 0.6811], ["Al", 0.8888, 0.1892, 0.4423], ["O", 0.6668, 0.5445, 0.5398], ["Al", 0.5682, 0.9989, 0.656], ["Al", 0.6114, 0.4417, 0.4366], ["Al", 0.1553, 0.5815, 0.5784], ["Al", 0.3598, 0.7799, 0.1947], ["Al", 0.3474, 0.3537, 0.9365], ["N", 0.5747, 0.1194, 0.7715], ["Al", 0.5703, 0.7263, 0.2645], ["N", 0.1893, 0.5625, 0.7372], ["Al", 0.8175, 0.7649, 0.1322], ["N", 0.9809, 0.92, 0.9545], ["N", 0.6117, 0.2927, 0.5011], ["N", 0.0831, 0.1709, 0.9341], ["O", 0.5, 0.8648, 0.7091], ["O", 0.4306, 0.1866, 0.2141], ["N", 0.9773, 0.7339, 0.1269], ["N", 0.7695, 0.0897, 0.9409], ["N", 0.8434, 0.9206, 0.3454], ["N", 0.4278, 0.6562, 0.2933], ["Al", 0.5704, 0.1508, 0.1774], ["Al", 0.5769, 0.2998, 0.7832], ["Al", 0.5555, 0.7814, 0.8295], ["N", 0.6663, 0.2692, 0.121], ["Al", 0.7344, 0.6163, 0.8844], ["Al", 0.1168, 0.0291, 0.6043], ["N", 0.8646, 0.4929, 0.1457], ["Al", 0.2005, 0.7978, 0.4743], ["Al", 0.7512, 0.8058, 0.3906], ["O", 0.0597, 0.3179, 0.1993], ["N", 0.3238, 0.0459, 0.9657], ["O", 0.0073, 0.1087, 0.373], ["N", 0.3682, 0.9272, 0.2763], ["Al", 0.2632, 0.224, 0.7065], ["Al", 0.1631, 0.7277, 0.7569], ["Al", 0.4984, 0.5647, 0.9868], ["Al", 0.986, 0.1861, 0.2356]]}, "run_times": ["r²SCAN and HSE06 on the channel's crystal in our DFT code (4 atoms): 11 s on 16 vCPUs (Intel Xeon).", "melt and quench of the insulator on the channel with PET-MAD, 10 runs (322 atoms): 879 to 2,201 s each on 16 vCPUs (AMD EPYC, Intel Xeon).", "r²SCAN relaxation of the stack in our DFT code, 10 runs (412 atoms): 277 to 486 s each on 16 vCPUs (AMD EPYC, Intel Xeon).", "melt, quench and vibrations of the glass with PET-MAD, on its energy's gradient, 6 runs (135 atoms): 4,483 to 4,625 s each on 4 vCPUs (AMD EPYC).", "r²SCAN relaxation of the glass in our DFT code, 6 runs (135 atoms): 66 to 176 s each on 16 vCPUs (AMD EPYC).", "levels of the glass in our DFT code, once with HSE06 and twice with dielectric-dependent PBE0, 6 runs (135 atoms): 134 to 224 s each on 16 vCPUs (AMD EPYC, Intel Xeon)."]}